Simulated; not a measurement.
{"material": "amorphous Sc₀.₉Al₀.₁O₁.₅ on monolayer WSe₂", "family": "amorphous insulators on monolayer channels", "design": {"channel": "WSe2", "host": "Sc", "guest": "Al", "share": 0.1, "nitrogen": 0}, "what": "one periodic stack of amorphous Sc₀.₉Al₀.₁O₁.₅ and monolayer WSe₂, with two interfaces", "formula": "Al5Sc45W12H8O79Se24", "method": "A stack is periodic, with one perfect trigonal prismatic sheet of 12 formula units between the two faces of a film of the insulator. The film was melted and quenched alone by the learned potential PET-MAD, with every mass set to 25 u, and four hydrogens on each face, which extra anions balance (two H₂O in an oxide). Restraints kept it within 21 Å, the anions apart, and each hydrogen on an anion near its face. That potential, with D3's dispersion, laid the sheet on the film and set the stack's height. Then r²SCAN+rVV10 relaxed its atoms for up to about eight steps at Γ, and r²SCAN at one other k-point lined up the sheet and the film's middle by the potentials at their atoms. The insulator's edges are medians over 6 cells of the glass alone, which PET-MAD quenched and r²SCAN relaxed. They are from PBE0 with 1/ε∞ of exact exchange, in one snapshot of PET-MAD's zero-point and 300 K vibrations. The sheet is cut from the 2H crystal, as r²SCAN+rVV10 relaxes that. Its edges are the free sheet's in HSE06, each moved as spin–orbit coupling moves r²SCAN's. The code is our DFT code, but for the crystal, the spin–orbit shifts and the glass's ε∞, which are VASP's.", "check_against_measurements": {"summary": "This method failed its check, against 20 barriers for holes by photoemission on MoS₂ and WS₂ of one or more layers. A change of insulator was 1.31 eV off (root mean square), where 0.5 was allowed and predicting no change gives 1.28. The values were 1.0 eV off, and the worst, one each of TiO₂ and ZnO, 2.5 eV. Three changes of channel on silica were 0.95 eV off, against 0.57. Six conduction edges by internal photoemission were from 0.4 eV too low to 1.4 eV too high. These figures are from before hydrogen was tethered to the anions in the melt. The channel's gap, which the barrier for electrons subtracts, is unchecked, as are the density, the permittivity and the bonds.", "properties": {}}, "caveats": ["The barriers rest on the dipoles of the film's faces, which the potential and the assumed amount of hydrogen set, and the standard errors leave that out. The potential feels no long-range field, and nothing keeps a film unpolarised. So a stack's barriers are for the film's middle, between faces whose own can differ by 2 eV. An insulator that is grown on a sheet may meet it quite differently, and its screening of the sheet's gap isn't included.", "A stack has a gap if r²SCAN gives it over 0.3 eV at its one k-point. The others are averaged in, and the mean is unsound if they are the majority.", "By our own rule, a cell is partly crystallised if its cations' strongest Bragg peak is over half a perfect crystal's. Glassy ones have 0.15 to 0.4 of it, and some lie between.", "The hybrid's gaps of these glasses can miss those of real films by about 2 eV either way. Silica's is 9.9 eV against a measured 8.9 (Afanas'ev and Stesmans, 2000).", "The quick quench leaves defects in some films, such as molecules of water, or silicon with under four anions."], "this_stack": {"electron_barrier_ev": 1.883, "hole_barrier_ev": 2.314, "r2scan_gap_at_one_k_point_ev": 2.27}, "mean_of_all_stacks": {"electron_barrier_ev": 2.127, "hole_barrier_ev": 2.07, "percent_with_a_gap": 100.0}, "partly_crystallised": false, "strongest_bragg_peak_of_the_cations": 0.236, "closest_pair_across_without_hydrogen": {"atoms": "Se–O", "angstrom": 2.99}, "hydrogens_on_no_anion": 0, "oxygens_with_two_or_more_hydrogens": 0, "quench_ps": 14.4, "structure_from_learned_potential": {"lattice_angstrom": [[11.424, 0.0, 0.0], [-5.712, 9.894, 0.0], [0.0, 0.0, 24.253]], "sites_fractional": [["W", 0.1557, 0.6721, 0.07], ["Se", 0.8226, 0.3386, 0.0011], ["Se", 0.822, 0.3383, 0.138], ["W", 0.3227, 0.0052, 0.0696], ["Se", 0.9893, 0.6724, 0.0016], ["Se", 0.9891, 0.672, 0.1389], ["W", 0.1557, 0.1718, 0.0699], ["Se", 0.8224, 0.8383, 0.0021], ["Se", 0.8224, 0.8378, 0.1397], ["W", 0.3211, 0.5062, 0.0697], ["Se", 0.9859, 0.1705, 0.004], ["Se", 0.9883, 0.1723, 0.1383], ["W", 0.4887, 0.8391, 0.0702], ["Se", 0.1551, 0.5056, 0.001], ["Se", 0.1563, 0.5069, 0.1391], ["W", 0.4892, 0.3384, 0.0696], ["Se", 0.1552, 0.005, 0.0014], ["Se", 0.1565, 0.0059, 0.1384], ["W", 0.6564, 0.6723, 0.0707], ["Se", 0.3218, 0.3388, 0.0012], ["Se", 0.322, 0.3402, 0.1368], ["W", 0.8195, 0.0026, 0.0712], ["Se", 0.49, 0.6725, 0.0023], ["Se", 0.4884, 0.6718, 0.1386], ["W", 0.6553, 0.1712, 0.0697], ["Se", 0.3225, 0.8382, 0.0011], ["Se", 0.3219, 0.8392, 0.1386], ["W", 0.8229, 0.5055, 0.0699], ["Se", 0.4891, 0.1719, 0.0009], ["Se", 0.4889, 0.1716, 0.1379], ["W", 0.9888, 0.8384, 0.0705], ["Se", 0.6561, 0.5057, 0.0016], ["Se", 0.6556, 0.5042, 0.1387], ["W", 0.9895, 0.3409, 0.0704], ["Se", 0.6555, 0.0042, 0.0013], ["Se", 0.654, 0.0052, 0.1393], ["O", 0.6393, 0.863, 0.3282], ["O", 0.1125, 0.2168, 0.6864], ["O", 0.2136, 0.8684, 0.5488], ["Sc", 0.3788, 0.1767, 0.3786], ["O", 0.2995, 0.7791, 0.3238], ["Sc", 0.865, 0.369, 0.3375], ["O", 0.4045, 0.6255, 0.614], ["Sc", 0.8281, 0.3608, 0.4973], ["O", 0.4132, 0.6482, 0.8694], ["O", 0.0387, 0.8455, 0.264], ["O", 0.2131, 0.8878, 0.7151], ["Sc", 0.2267, 0.6358, 0.6376], ["Sc", 0.6713, 0.7058, 0.3375], ["O", 0.5153, 0.045, 0.7343], ["Sc", 0.0855, 0.2661, 0.3383], ["O", 0.3892, 0.8574, 0.4294], ["Al", 0.5296, 0.0581, 0.8082], ["Sc", 0.9937, 0.0734, 0.7382], ["Sc", 0.0901, 0.9705, 0.5365], ["Sc", 0.1812, 0.574, 0.3045], ["Sc", 0.5224, 0.3132, 0.6375], ["Sc", 0.3198, 0.0796, 0.7493], ["O", 0.2162, 0.4284, 0.2766], ["Sc", 0.1119, 0.3863, 0.7193], ["O", 0.9629, 0.0916, 0.4541], ["Sc", 0.1497, 0.4971, 0.433], ["O", 0.7171, 0.5002, 0.6156], ["O", 0.0028, 0.085, 0.576], ["Sc", 0.202, 0.2634, 0.8197], ["O", 0.1515, 0.6042, 0.5579], ["Sc", 0.3295, 0.0, 0.6164], ["O", 0.367, 0.1601, 0.6742], ["O", 0.8002, 0.0526, 0.7082], ["O", 0.1679, 0.193, 0.2509], ["Sc", 0.1403, 0.022, 0.2942], ["O", 0.9882, 0.8311, 0.6054], ["O", 0.0097, 0.0586, 0.3445], ["Sc", 0.4097, 0.2143, 0.5114], ["O", 0.8376, 0.9621, 0.8021], ["O", 0.2524, 0.1096, 0.5777], ["O", 0.1955, 0.1141, 0.4732], ["Sc", 0.8729, 0.1235, 0.8379], ["O", 0.3149, 0.5836, 0.4864], ["O", 0.1298, 0.6675, 0.445], ["O", 0.3521, 0.0947, 0.2887], ["Sc", 0.6897, 0.1656, 0.5937], ["O", 0.0553, 0.431, 0.3579], ["O", 0.7228, 0.1557, 0.5101], ["Sc", 0.0113, 0.7823, 0.6882], ["O", 0.3008, 0.4377, 0.7691], ["O", 0.5827, 0.6581, 0.7658], ["O", 0.1523, 0.4262, 0.6362], ["O", 0.6884, 0.7418, 0.6516], ["Sc", 0.8524, 0.9075, 0.6156], ["O", 0.0589, 0.192, 0.883], ["O", 0.8349, 0.6102, 0.7064], ["O", 0.9191, 0.8961, 0.6998], ["O", 0.5734, 0.3161, 0.3504], ["O", 0.4447, 0.3244, 0.2389], ["Sc", 0.8041, 0.0079, 0.373], ["Sc", 0.457, 0.538, 0.8221], ["Sc", 0.6904, 0.7539, 0.4635], ["O", 0.8042, 0.8644, 0.5314], ["O", 0.8848, 0.5599, 0.5202], ["O", 0.7093, 0.1421, 0.8146], ["Sc", 0.9291, 0.6448, 0.4403], ["Sc", 0.5453, 0.0117, 0.4734], ["O", 0.8715, 0.3475, 0.585], ["O", 0.5329, 0.8089, 0.7007], ["O", 0.1938, 0.3263, 0.5371], ["O", 0.3981, 0.3495, 0.854], ["Sc", 0.7414, 0.1802, 0.7272], ["Sc", 0.035, 0.6971, 0.5659], ["O", 0.0069, 0.743, 0.3692], ["O", 0.7439, 0.349, 0.2672], ["O", 0.5216, 0.4685, 0.6827], ["O", 0.3694, 0.8457, 0.6392], ["O", 0.4323, 0.133, 0.8185], ["O", 0.8275, 0.4245, 0.4146], ["O", 0.5459, 0.6613, 0.403], ["O", 0.4362, 0.3497, 0.44], ["O", 0.2668, 0.6207, 0.7165], ["O", 0.0083, 0.8291, 0.4766], ["O", 0.7205, 0.0033, 0.5976], ["O", 0.6364, 0.3456, 0.5049], ["Sc", 0.2948, 0.748, 0.5045], ["Sc", 0.457, 0.7757, 0.372], ["Sc", 0.0649, 0.402, 0.5626], ["O", 0.4398, 0.8767, 0.8141], ["O", 0.455, 0.373, 0.5679], ["Sc", 0.6783, 0.5229, 0.5368], ["O", 0.9216, 0.3656, 0.715], ["Al", 0.1284, 0.2266, 0.4738], ["Sc", 0.4407, 0.5925, 0.7022], ["O", 0.2036, 0.9924, 0.3749], ["Sc", 0.0265, 0.9557, 0.4134], ["Sc", 0.5355, 0.8299, 0.612], ["O", 0.5806, 0.6259, 0.5248], ["O", 0.0209, 0.2429, 0.786], ["Sc", 0.6319, 0.3946, 0.4254], ["Al", 0.3309, 0.3653, 0.2751], ["O", 0.8192, 0.8363, 0.3937], ["Sc", 0.1802, 0.2236, 0.6116], ["O", 0.1823, 0.3359, 0.4171], ["Sc", 0.8218, 0.0407, 0.5136], ["O", 0.4946, 0.5151, 0.3092], ["O", 0.0012, 0.3598, 0.4843], ["Al", 0.6926, 0.5928, 0.6699], ["Sc", 0.3873, 0.4634, 0.3886], ["Al", 0.9549, 0.6922, 0.2994], ["O", 0.4794, 0.8767, 0.5356], ["O", 0.4661, 0.1306, 0.4457], ["O", 0.4995, 0.1398, 0.5791], ["Sc", 0.8588, 0.4561, 0.6613], ["O", 0.1685, 0.1045, 0.7791], ["O", 0.6793, 0.9477, 0.4447], ["Sc", 0.6198, 0.4287, 0.2846], ["O", 0.9969, 0.5629, 0.2894], ["O", 0.7742, 0.6195, 0.3001], ["O", 0.0415, 0.6375, 0.6454], ["O", 0.868, 0.193, 0.3407], ["O", 0.7269, 0.5908, 0.4482], ["O", 0.6794, 0.2657, 0.6647], ["O", 0.3047, 0.5843, 0.3715], ["Sc", 0.7154, 0.8501, 0.7348], ["Sc", 0.2131, 0.8206, 0.3853], ["Sc", 0.3823, 0.8404, 0.7265], ["Sc", 0.3931, 0.5151, 0.545], ["O", 0.2926, 0.2782, 0.3401], ["H", 0.806, 0.3875, 0.2367], ["H", 0.1188, 0.1937, 0.2187], ["H", 0.3746, 0.0249, 0.2822], ["H", 0.4109, 0.2267, 0.247], ["H", 0.3984, 0.6463, 0.9085], ["H", 0.0724, 0.1637, 0.9186], ["H", 0.4295, 0.8073, 0.8404], ["H", 0.428, 0.2824, 0.8484]]}, "structure_after_r2scan": {"lattice_angstrom": [[11.424, 0.0, 0.0], [-5.712, 9.894, 0.0], [0.0, 0.0, 24.253]], "sites_fractional": [["W", 0.1174, 0.694, 0.0726], ["Se", 0.786, 0.3617, 0.0027], ["Se", 0.7832, 0.3607, 0.1397], ["W", 0.2847, 0.0276, 0.0715], ["Se", 0.952, 0.6952, 0.0032], ["Se", 0.9499, 0.6934, 0.1412], ["W", 0.1176, 0.1944, 0.0725], ["Se", 0.7847, 0.8616, 0.0037], ["Se", 0.7857, 0.8611, 0.142], ["W", 0.2839, 0.5274, 0.0733], ["Se", 0.9491, 0.1936, 0.0045], ["Se", 0.9506, 0.1944, 0.1416], ["W", 0.4514, 0.8617, 0.0728], ["Se", 0.1184, 0.5277, 0.0039], ["Se", 0.1174, 0.5278, 0.1422], ["W", 0.4514, 0.3611, 0.0717], ["Se", 0.1173, 0.0277, 0.0033], ["Se", 0.1189, 0.0275, 0.141], ["W", 0.619, 0.695, 0.0728], ["Se", 0.2838, 0.3617, 0.0036], ["Se", 0.2849, 0.3606, 0.1411], ["W", 0.7832, 0.0266, 0.0731], ["Se", 0.4512, 0.6944, 0.005], ["Se", 0.4518, 0.6946, 0.1418], ["W", 0.6183, 0.1934, 0.0708], ["Se", 0.2846, 0.8602, 0.0035], ["Se", 0.2839, 0.8616, 0.1411], ["W", 0.7849, 0.5282, 0.0714], ["Se", 0.4512, 0.1946, 0.0022], ["Se", 0.4529, 0.1937, 0.1387], ["W", 0.9513, 0.8609, 0.0724], ["Se", 0.6178, 0.5287, 0.003], ["Se", 0.6186, 0.5271, 0.1408], ["W", 0.9515, 0.3616, 0.0726], ["Se", 0.6181, 0.0258, 0.0029], ["Se", 0.6173, 0.0288, 0.1416], ["O", 0.6527, 0.8496, 0.3276], ["O", 0.13, 0.209, 0.6884], ["O", 0.2484, 0.8452, 0.5444], ["Sc", 0.3686, 0.1791, 0.3919], ["O", 0.3066, 0.7736, 0.3207], ["Sc", 0.8725, 0.3594, 0.339], ["O", 0.4177, 0.615, 0.6125], ["Sc", 0.8384, 0.3548, 0.5002], ["O", 0.4371, 0.6401, 0.8687], ["O", 0.0248, 0.8343, 0.2648], ["O", 0.231, 0.8908, 0.704], ["Sc", 0.238, 0.6233, 0.6333], ["Sc", 0.6838, 0.693, 0.346], ["O", 0.5327, 0.0397, 0.7267], ["Sc", 0.0907, 0.2518, 0.3392], ["O", 0.4058, 0.852, 0.4251], ["Al", 0.5433, 0.0564, 0.8002], ["Sc", 0.0098, 0.0659, 0.7401], ["Sc", 0.0485, 0.96, 0.5365], ["Sc", 0.1887, 0.5702, 0.3021], ["Sc", 0.5322, 0.3088, 0.6407], ["Sc", 0.3257, 0.077, 0.7441], ["O", 0.2535, 0.461, 0.2649], ["Sc", 0.1269, 0.3771, 0.7185], ["O", 0.9978, 0.0671, 0.4718], ["Sc", 0.1425, 0.4783, 0.4327], ["O", 0.725, 0.4921, 0.6152], ["O", 0.007, 0.0995, 0.5848], ["Sc", 0.2109, 0.2559, 0.8224], ["O", 0.1638, 0.5788, 0.5528], ["Sc", 0.321, 0.9778, 0.6129], ["O", 0.3536, 0.1594, 0.6678], ["O", 0.821, 0.0382, 0.6992], ["O", 0.145, 0.1965, 0.2609], ["Sc", 0.1412, 0.0166, 0.2875], ["O", 0.0107, 0.8278, 0.6026], ["O", 0.0168, 0.0508, 0.3504], ["Sc", 0.4157, 0.2016, 0.5167], ["O", 0.8483, 0.9593, 0.8012], ["O", 0.2379, 0.0775, 0.5689], ["O", 0.2363, 0.1202, 0.4602], ["Sc", 0.8832, 0.1192, 0.838], ["O", 0.3265, 0.5549, 0.4781], ["O", 0.1417, 0.6587, 0.4419], ["O", 0.3232, 0.0817, 0.2522], ["Sc", 0.688, 0.1604, 0.5936], ["O", 0.0645, 0.4185, 0.3542], ["O", 0.7243, 0.1507, 0.5113], ["Sc", 0.0235, 0.7753, 0.6824], ["O", 0.3103, 0.4299, 0.7706], ["O", 0.595, 0.6503, 0.7661], ["O", 0.1705, 0.417, 0.636], ["O", 0.7055, 0.7428, 0.6531], ["Sc", 0.8604, 0.9373, 0.6281], ["O", 0.0619, 0.1771, 0.8852], ["O", 0.8502, 0.6043, 0.7037], ["O", 0.9366, 0.8898, 0.7015], ["O", 0.5627, 0.3025, 0.3547], ["O", 0.4475, 0.3412, 0.2398], ["Sc", 0.8107, 0.9945, 0.3707], ["Sc", 0.4713, 0.5244, 0.8211], ["Sc", 0.7014, 0.758, 0.469], ["O", 0.8228, 0.8715, 0.538], ["O", 0.9021, 0.5566, 0.5188], ["O", 0.722, 0.1338, 0.8082], ["Sc", 0.9378, 0.6368, 0.4391], ["Sc", 0.5568, 0.0033, 0.472], ["O", 0.8786, 0.338, 0.5853], ["O", 0.5465, 0.8022, 0.7], ["O", 0.209, 0.3118, 0.5363], ["O", 0.4082, 0.3352, 0.8526], ["Sc", 0.7579, 0.1684, 0.7224], ["Sc", 0.0625, 0.6993, 0.5601], ["O", 0.0217, 0.7492, 0.3706], ["O", 0.749, 0.3424, 0.271], ["O", 0.5378, 0.4667, 0.6842], ["O", 0.384, 0.8359, 0.6345], ["O", 0.4464, 0.1319, 0.8103], ["O", 0.8369, 0.4177, 0.4159], ["O", 0.5552, 0.6706, 0.4095], ["O", 0.4486, 0.358, 0.449], ["O", 0.2809, 0.616, 0.7133], ["O", 0.0215, 0.8199, 0.479], ["O", 0.7239, 0.0034, 0.5984], ["O", 0.6477, 0.346, 0.5107], ["Sc", 0.3116, 0.7286, 0.5002], ["Sc", 0.4632, 0.7665, 0.3657], ["Sc", 0.0705, 0.3734, 0.5651], ["O", 0.4478, 0.8758, 0.8088], ["O", 0.4353, 0.3455, 0.577], ["Sc", 0.7096, 0.5322, 0.5366], ["O", 0.935, 0.3529, 0.7104], ["Al", 0.1574, 0.2188, 0.4736], ["Sc", 0.4531, 0.5885, 0.7014], ["O", 0.2246, 0.9933, 0.3642], ["Sc", 0.0426, 0.9409, 0.4109], ["Sc", 0.5468, 0.8179, 0.6089], ["O", 0.5944, 0.6175, 0.5274], ["O", 0.0311, 0.235, 0.7859], ["Sc", 0.6355, 0.3812, 0.429], ["Al", 0.3552, 0.3935, 0.2833], ["O", 0.8331, 0.8312, 0.3997], ["Sc", 0.2145, 0.2159, 0.6151], ["O", 0.1801, 0.3231, 0.4183], ["Sc", 0.8378, 0.0495, 0.517], ["O", 0.5118, 0.5215, 0.3182], ["O", 0.0005, 0.3352, 0.486], ["Al", 0.7077, 0.5912, 0.6688], ["Sc", 0.3932, 0.4742, 0.4029], ["Al", 0.9594, 0.6851, 0.3023], ["O", 0.5013, 0.8532, 0.5285], ["O", 0.4863, 0.1357, 0.4479], ["O", 0.4963, 0.1271, 0.5803], ["Sc", 0.8721, 0.4501, 0.6595], ["O", 0.1817, 0.0985, 0.7818], ["O", 0.7109, 0.959, 0.4466], ["Sc", 0.6206, 0.4161, 0.2899], ["O", 0.0011, 0.557, 0.2918], ["O", 0.7796, 0.6011, 0.3089], ["O", 0.0565, 0.6298, 0.6401], ["O", 0.8717, 0.1818, 0.3432], ["O", 0.7368, 0.5861, 0.4476], ["O", 0.6891, 0.261, 0.6647], ["O", 0.3071, 0.5778, 0.3704], ["Sc", 0.7258, 0.8391, 0.7369], ["Sc", 0.2303, 0.8201, 0.3835], ["Sc", 0.3952, 0.8353, 0.7211], ["Sc", 0.4027, 0.4989, 0.5449], ["O", 0.3012, 0.2902, 0.3434], ["H", 0.8185, 0.3986, 0.2447], ["H", 0.1378, 0.2359, 0.2269], ["H", 0.3624, 0.0252, 0.2474], ["H", 0.4031, 0.2402, 0.2368], ["H", 0.3965, 0.6323, 0.9039], ["H", 0.0735, 0.1308, 0.9161], ["H", 0.4438, 0.8085, 0.8345], ["H", 0.4342, 0.266, 0.8437]]}, "definitions": "The barrier for holes is the channel's valence edge less the insulator's, and that for electrons is the insulator's conduction edge less the channel's. By our own rule, the glass's valence edge passes over one filled level for every 20 anions, which in oxides usually puts it 0.2 to 0.7 eV under the highest, and with nitrogen can put it further. Its conduction edge passes over up to as many empty levels that are spread over fewer than ten atoms.", "run_times": ["r²SCAN and HSE06 on the channel in our DFT code, 2 runs (3 to 12 atoms): 24 to 45 s each on 16 vCPUs (AMD EPYC, Intel Xeon).", "melt, quench and vibrations of the glass with PET-MAD, 6 runs (105 atoms): 1,690 to 1,758 s each on 4 vCPUs (AMD EPYC).", "r²SCAN relaxation of the glass in our DFT code, 6 runs (105 atoms): 90 to 302 s each on 16 vCPUs (AMD EPYC, Intel Xeon).", "levels of the glass in our DFT code, once with HSE06 and twice with dielectric-dependent PBE0, 6 runs (105 atoms): 228 to 776 s each on 16 vCPUs (AMD EPYC, Intel Xeon).", "melt and quench of the film with PET-MAD, 16 runs (137 atoms): 1,445 to 3,512 s each on 4 vCPUs (AMD EPYC).", "relaxation of the sheet on the film with PET-MAD and D3, 16 runs (173 atoms): 386 to 1,202 s each on 4 vCPUs (AMD EPYC).", "r²SCAN+rVV10 relaxation of the stack in our DFT code, 16 runs (173 atoms): 85 to 208 s each on 16 vCPUs (AMD EPYC, Intel Xeon)."]}